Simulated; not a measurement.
{"material": "amorphous SiO₂/largely crystalline HfO₂ with an oxide layer of 50% La and 50% W, at 10.9×10¹⁴ cations/cm²", "family": "thinner and thicker dipole layers between amorphous silica and largely crystalline hafnia", "design": {"dopant": "W", "codopant": "La", "share": 50, "cations": 12}, "added_cations_1e14_per_cm2": {"La": 5.44, "W": 5.44}, "method": "Learned potentials made this structure. NEP89 quenched the two films, and PET-MAD relaxed them, and then, with every mass set to 25 u, melted the middle of the stack at 5000 K, held it at 3200 K for 4.5 ps, cooled it to 1400 K in 9 ps and then to 100 K, and relaxed it. r²SCAN at 500 eV (PAW, Γ point, dipole correction) then relaxed it for up to 12 steps, towards 0.12 eV/Å. Atoms tagged 0 stayed where the potentials put them, and those tagged 2 moved as one body. The undoped stacks' and crystalline oxides' values were calculated beforehand in the DFT code, with the same PAW files. A threshold shift is the vacuum step of a blank, which is the same stack with a layer of HfO₂, less this stack's. The blank's layer has as many cations as this one. What HSE06 adds to the blank is taken from a blank with eight. No cell was tested for whether bonds still join the silica to the hafnia.", "check_against_measurements": "At this dose the method failed its check. With La, Al and Y, mean shifts from the blank were 0.37 V off, where predicting no shift gives 0.29, though the three came out in the measured order. From the stack with no layer, which wasn't the check's zero, they were 0.20 V off. The measured values were interpolated or scaled from other doses, and the other elements and quantities are unchecked at this one. Measured with La alone, in other stacks: −55 mV for each 10¹⁴/cm² (Suarez-Segovia et al., IEEE Electron Device Letters), and −0.35 V from a cap of unknown dose (Sato et al., VLSI Symposium 2008). No measured shift was compared for W.", "limits": "There is no silicon channel, gate metal or fixed charge, and the layer was put at the interface by hand. The potentials have no explicit long-range electrostatics. PET-MAD's energies favour large dipoles more than r²SCAN's do, so it probably exaggerates differences between layers. The slab's free faces can set its gap. The melt's height is fixed by an assumed volume for each oxide, which the added thickness mostly repeats.", "note": "This is one small glass. Its step scatters from glass to glass by 0.6 to 1.2 V, depending on the layer, so only the mean of many is a prediction. A state's shares are as the DFT code divides it among the atoms, and another division would give other shares.", "zero_of_the_shifts": "The blank only adds HfO₂ to HfO₂, which should shift nothing, yet its vacuum step lies 0.41 ± 0.05 V from that of the stack with no layer, for an unknown cause. So the zero of these shifts is unsure by about that much, and those from the blank were mostly more negative than the measured ones.", "threshold_shift_of_all_cells_V": {"mean": -0.725, "standard_error": 0.071, "cells": 125, "mean_from_the_stack_with_no_layer": -0.318}, "r2SCAN": {"vacuum_step_hafnia_less_silica_eV": -1.702, "slab_gap_eV": 3.359, "highest_filled_state_shares": {"O": 0.95, "Si": 0.0, "Hf": 0.04, "La": 0.0, "W": 0.0}, "lowest_empty_state_shares": {"O": 0.39, "Si": 0.0, "Hf": 0.06, "La": 0.02, "W": 0.53}, "threshold_shift_V": 0.417, "largest_force_left_eV_per_angstrom": 0.068, "dopants": {"La": {"effective_coordination_number": 5.35, "oxygen_bond_angstrom": 2.426, "share_of_its_oxygens_on_Si": 0.27, "share_of_its_oxygens_on_Hf": 0.37}, "W": {"effective_coordination_number": 4.29, "oxygen_bond_angstrom": 1.805, "share_of_its_oxygens_on_Si": 0.16, "share_of_its_oxygens_on_Hf": 0.32}}, "Si_O_Si_bridges": 43, "oxygens_on_one_Si": 10, "O_O_bonds": 0}, "structure_from_the_learned_potentials": {"cell_angstrom": [10.5, 10.5, 32.0], "elements": "O O Si Si Si Si O Si O O O Si O O O O O O O O Si Si Si Si O O O O O O O Si O O O O O O Si O Si O O O Si Si Si Si O O Si Si Si O O O Si O O O O O O Si Si Si O O O O O O Hf O O O Hf O Hf O O Hf Hf O Hf O O O O Hf O Hf Hf O O O O O O O O O O O O O O O O Hf O O Hf Hf O Hf O O O O Hf Hf Hf O Hf Hf Hf Hf O O O O O O Hf O O O O Hf Hf O O Hf O O O O O O O O La O La O O O O W W O O O O O O O W O O O La O O La O W La La W O W", "tags": "010000111110011101010010010000100010011011011011111011111011000100110000112111222221222122211122112221212111111212222112121212211211222112112121111111111111111111111111111111111111111", "positions_angstrom": [[1.488, 1.186, 7.014], [3.782, 1.474, 10.08], [5.208, 3.607, 6.358], [2.001, 6.512, 8.579], [0.108, 1.765, 7.708], [2.524, 10.424, 6.788], [2.938, 2.998, 12.164], [8.604, 7.68, 14.884], [3.886, 4.762, 14.932], [3.243, 0.362, 12.468], [5.383, 1.858, 12.135], [10.142, 4.735, 8.008], [2.964, 9.984, 8.307], [7.8, 8.62, 10.997], [4.127, 9.502, 10.382], [5.945, 9.798, 12.581], [0.076, 7.246, 5.214], [7.771, 8.239, 13.618], [6.92, 10.474, 6.227], [5.642, 5.222, 13.108], [5.449, 0.636, 6.56], [6.545, 5.991, 6.5], [4.352, 5.913, 13.844], [3.738, 6.014, 6.223], [5.057, 3.62, 7.974], [8.64, 3.053, 11.506], [7.717, 6.801, 5.744], [5.443, 2.107, 5.881], [2.614, 6.814, 5.39], [1.752, 9.341, 5.856], [2.348, 7.009, 10.081], [5.653, 4.68, 9.038], [9.348, 0.839, 7.199], [1.266, 7.563, 7.583], [5.798, 7.357, 11.887], [9.539, 5.99, 7.188], [3.376, 6.123, 7.808], [2.452, 8.389, 12.265], [8.123, 4.126, 10.453], [9.103, 8.836, 6.329], [2.84, 9.712, 11.376], [0.371, 1.775, 9.309], [10.342, 3.314, 7.228], [9.472, 10.408, 10.308], [6.478, 0.705, 11.959], [9.23, 7.217, 6.144], [3.804, 1.777, 11.71], [6.025, 5.783, 11.618], [5.018, 5.352, 10.374], [9.206, 4.504, 9.311], [0.273, 0.781, 10.588], [4.172, 0.146, 9.186], [2.147, 6.833, 11.694], [6.784, 3.659, 9.671], [7.569, 5.453, 11.282], [0.828, 6.097, 12.117], [6.862, 8.481, 12.314], [7.96, 9.428, 8.424], [1.508, 10.234, 10.631], [6.881, 0.463, 10.395], [6.523, 4.466, 5.932], [3.907, 4.44, 5.795], [3.986, 0.092, 6.041], [8.014, 9.853, 9.985], [1.427, 7.761, 5.966], [8.323, 10.082, 6.997], [4.293, 7.354, 14.55], [3.272, 5.978, 12.579], [5.176, 6.732, 6.033], [1.083, 5.178, 8.619], [6.45, 5.825, 8.15], [5.37, 0.556, 8.18], [7.333, 6.362, 22.525], [8.725, 3.703, 19.466], [7.563, 4.34, 24.963], [4.196, 9.61, 21.791], [9.753, 7.756, 20.032], [3.348, 4.324, 20.333], [7.564, 8.12, 26.342], [0.568, 6.874, 24.761], [4.064, 4.345, 24.973], [5.814, 5.456, 25.246], [4.062, 8.123, 26.348], [9.241, 4.082, 16.531], [5.814, 0.212, 25.255], [0.564, 4.344, 24.972], [9.313, 1.574, 26.735], [0.574, 3.525, 21.192], [2.312, 1.579, 26.742], [4.063, 2.875, 26.366], [5.814, 1.576, 26.733], [0.72, 6.694, 22.66], [9.349, 4.516, 21.248], [0.295, 6.066, 20.773], [2.314, 9.272, 26.779], [2.313, 4.024, 26.786], [5.204, 2.998, 22.567], [0.988, 5.954, 15.263], [9.31, 4.02, 26.784], [0.566, 9.598, 24.963], [4.056, 1.626, 24.779], [8.149, 6.417, 20.607], [2.312, 6.829, 26.726], [3.812, 1.452, 20.528], [7.562, 1.622, 24.777], [3.608, 2.547, 17.13], [2.212, 0.352, 23.196], [9.9, 8.218, 22.067], [7.672, 2.93, 14.255], [7.126, 2.394, 22.694], [5.972, 0.629, 23.064], [4.052, 6.874, 24.762], [0.849, 9.733, 21.948], [0.565, 8.122, 26.347], [5.816, 9.268, 26.774], [2.314, 0.218, 25.26], [7.564, 9.594, 24.956], [2.073, 8.179, 22.665], [4.86, 5.555, 17.772], [4.062, 9.599, 24.963], [3.888, 4.546, 22.255], [0.563, 2.875, 26.367], [4.018, 1.162, 22.488], [9.315, 6.824, 26.714], [4.989, 4.074, 16.502], [9.314, 5.455, 25.246], [2.313, 5.462, 25.251], [4.237, 7.905, 22.774], [6.27, 8.05, 22.275], [5.817, 4.021, 26.785], [9.153, 2.906, 22.681], [2.613, 2.818, 22.477], [5.812, 6.827, 26.713], [0.565, 1.626, 24.78], [7.563, 2.873, 26.363], [2.272, 5.444, 23.172], [9.895, 0.315, 22.986], [9.312, 9.265, 26.772], [1.021, 1.053, 21.035], [0.499, 2.067, 22.723], [9.315, 0.212, 25.256], [6.348, 3.354, 18.2], [7.562, 6.868, 24.759], [2.225, 2.62, 20.279], [5.747, 2.196, 15.811], [3.984, 6.546, 21.423], [4.462, 10.1, 16.012], [7.237, 1.633, 20.687], [1.296, 3.047, 15.61], [6.746, 4.915, 15.89], [8.793, 6.097, 14.506], [7.789, 7.81, 16.298], [2.798, 8.958, 14.873], [7.351, 10.407, 15.92], [1.572, 4.293, 13.417], [9.981, 7.041, 17.95], [8.603, 1.403, 17.998], [10.023, 8.407, 15.246], [5.443, 7.921, 19.107], [8.357, 4.4, 15.09], [1.905, 2.026, 16.869], [9.804, 1.164, 14.561], [1.177, 2.343, 18.475], [5.569, 5.636, 23.196], [1.64, 0.317, 16.409], [8.294, 8.853, 19.119], [6.034, 0.664, 18.321], [9.346, 5.7, 23.076], [0.946, 6.518, 16.921], [0.792, 8.986, 20.018], [7.858, 0.878, 12.775], [2.143, 7.848, 17.012], [7.027, 6.64, 18.118], [0.156, 1.528, 12.037], [9.823, 3.797, 13.787], [9.337, 9.713, 17.062], [7.345, 4.349, 21.87], [7.59, 2.397, 19.029], [3.456, 6.619, 19.214], [6.172, 9.64, 20.431], [5.856, 0.582, 16.528], [1.745, 5.31, 17.9], [9.209, 2.073, 13.203]]}, "structure_after_r2SCAN": {"cell_angstrom": [10.5, 10.5, 32.0], "elements": "O O Si Si Si Si O Si O O O Si O O O O O O O O Si Si Si Si O O O O O O O Si O O O O O O Si O Si O O O Si Si Si Si O O Si Si Si O O O Si O O O O O O Si Si Si O O O O O O Hf O O O Hf O Hf O O Hf Hf O Hf O O O O Hf O Hf Hf O O O O O O O O O O O O O O O O Hf O O Hf Hf O Hf O O O O Hf Hf Hf O Hf Hf Hf Hf O O O O O O Hf O O O O Hf Hf O O Hf O O O O O O O O La O La O O O O W W O O O O O O O W O O O La O O La O W La La W O W", "tags": "010000111110011101010010010000100010011011011011111011111011000100110000112111222221222122211122112221212111111212222112121212211211222112112121111111111111111111111111111111111111111", "positions_angstrom": [[1.488, 1.186, 7.014], [3.812, 1.474, 10.073], [5.208, 3.607, 6.358], [2.001, 6.512, 8.579], [0.108, 1.765, 7.708], [2.524, 10.424, 6.788], [3.008, 3.038, 12.087], [8.694, 7.683, 14.667], [3.792, 4.736, 14.816], [3.265, 0.389, 12.452], [5.426, 1.864, 12.13], [10.142, 4.735, 8.008], [2.964, 9.984, 8.307], [7.724, 8.575, 10.866], [4.142, 9.499, 10.376], [5.947, 9.792, 12.499], [0.076, 7.246, 5.214], [7.875, 8.293, 13.43], [6.92, 10.474, 6.227], [5.599, 5.179, 13.066], [5.449, 0.636, 6.56], [6.545, 5.991, 6.5], [4.303, 5.895, 13.774], [3.738, 6.014, 6.223], [5.057, 3.62, 7.974], [8.62, 3.007, 11.487], [7.717, 6.801, 5.744], [5.443, 2.107, 5.881], [2.614, 6.814, 5.39], [1.752, 9.341, 5.856], [2.367, 7.055, 10.051], [5.653, 4.68, 9.038], [9.348, 0.839, 7.199], [1.266, 7.563, 7.583], [5.783, 7.328, 11.886], [9.539, 5.99, 7.188], [3.376, 6.123, 7.808], [2.444, 8.424, 12.244], [8.122, 4.106, 10.447], [9.103, 8.836, 6.329], [2.861, 9.741, 11.363], [0.346, 1.768, 9.312], [10.342, 3.314, 7.228], [9.498, 10.348, 10.35], [6.506, 0.704, 11.924], [9.23, 7.217, 6.144], [3.853, 1.789, 11.694], [6.017, 5.759, 11.603], [5.008, 5.341, 10.364], [9.218, 4.495, 9.32], [0.276, 0.767, 10.582], [4.172, 0.146, 9.186], [2.133, 6.885, 11.65], [6.785, 3.655, 9.657], [7.563, 5.426, 11.283], [0.795, 6.17, 12.036], [6.85, 8.472, 12.219], [7.96, 9.428, 8.424], [1.532, 10.253, 10.615], [6.931, 0.501, 10.367], [6.523, 4.466, 5.932], [3.907, 4.44, 5.795], [3.986, 0.092, 6.041], [8.028, 9.858, 9.964], [1.427, 7.761, 5.966], [8.323, 10.082, 6.997], [4.265, 7.316, 14.513], [3.25, 6.004, 12.498], [5.176, 6.732, 6.033], [1.083, 5.178, 8.619], [6.45, 5.825, 8.15], [5.37, 0.556, 8.18], [7.312, 6.483, 22.189], [8.719, 3.813, 19.154], [7.544, 4.498, 24.614], [4.182, 9.758, 21.454], [9.725, 7.894, 19.714], [3.368, 4.454, 20.013], [7.544, 8.279, 25.993], [0.549, 7.032, 24.412], [4.044, 4.504, 24.624], [5.794, 5.615, 24.897], [4.042, 8.282, 25.999], [9.239, 4.238, 16.418], [5.794, 0.371, 24.906], [0.544, 4.503, 24.623], [9.294, 1.733, 26.386], [0.578, 3.689, 20.857], [2.293, 1.738, 26.393], [4.044, 3.034, 26.017], [5.794, 1.735, 26.384], [0.708, 6.846, 22.32], [9.346, 4.659, 20.913], [0.29, 6.214, 20.447], [2.294, 9.43, 26.43], [2.294, 4.183, 26.436], [5.195, 3.13, 22.201], [0.956, 5.9, 15.083], [9.29, 4.178, 26.435], [0.547, 9.757, 24.614], [4.036, 1.785, 24.43], [8.134, 6.545, 20.286], [2.292, 6.988, 26.377], [3.774, 1.589, 20.178], [7.542, 1.78, 24.428], [3.566, 2.581, 17.086], [2.187, 0.511, 22.846], [9.883, 8.37, 21.737], [7.704, 2.864, 14.259], [7.12, 2.538, 22.348], [5.958, 0.767, 22.722], [4.032, 7.033, 24.413], [0.822, 9.887, 21.589], [0.546, 8.28, 25.998], [5.796, 9.426, 26.425], [2.294, 0.376, 24.911], [7.544, 9.753, 24.607], [2.046, 8.34, 22.314], [4.85, 5.597, 17.564], [4.042, 9.757, 24.614], [3.877, 4.688, 21.928], [0.544, 3.033, 26.018], [4.001, 1.305, 22.126], [9.295, 6.983, 26.365], [4.942, 4.075, 16.353], [9.294, 5.614, 24.897], [2.294, 5.62, 24.902], [4.203, 8.065, 22.444], [6.237, 8.162, 21.953], [5.797, 4.18, 26.436], [9.141, 3.06, 22.338], [2.601, 2.964, 22.119], [5.792, 6.986, 26.364], [0.546, 1.785, 24.431], [7.544, 3.031, 26.014], [2.246, 5.592, 22.834], [9.87, 0.47, 22.64], [9.293, 9.424, 26.423], [0.996, 1.211, 20.694], [0.492, 2.224, 22.373], [9.295, 0.37, 24.906], [6.339, 3.379, 17.911], [7.542, 7.027, 24.41], [2.215, 2.783, 19.924], [5.56, 2.202, 15.523], [3.945, 6.692, 21.116], [4.461, 10.041, 15.845], [7.271, 1.724, 20.385], [1.364, 2.991, 15.352], [6.702, 4.933, 15.698], [8.774, 6.093, 14.28], [7.856, 7.894, 16.045], [2.722, 8.918, 14.788], [7.321, 10.495, 15.595], [1.536, 4.288, 13.23], [9.892, 6.997, 17.73], [8.64, 1.496, 17.687], [10.131, 8.372, 15.018], [5.42, 8.041, 18.82], [8.33, 4.435, 14.965], [1.904, 2.013, 16.674], [9.809, 1.105, 14.552], [1.043, 2.388, 18.187], [5.551, 5.761, 22.859], [1.666, 0.279, 16.26], [8.274, 8.976, 18.805], [6.086, 0.731, 18.038], [9.333, 5.846, 22.739], [0.862, 6.441, 16.745], [0.744, 9.138, 19.659], [7.888, 0.832, 12.748], [2.05, 7.788, 16.88], [7.005, 6.756, 17.855], [0.181, 1.532, 12.027], [9.813, 3.758, 13.723], [9.344, 9.852, 16.719], [7.33, 4.485, 21.534], [7.624, 2.475, 18.728], [3.435, 6.738, 18.905], [6.19, 9.756, 20.132], [5.824, 0.61, 16.258], [1.683, 5.254, 17.732], [9.215, 2.033, 13.19]]}, "run_times": ["melt and quench of 2 cells with the learned potential PET-MAD, 64 runs (183 atoms): 2,870 to 6,989 s each on 4 vCPUs (AMD EPYC, Intel Xeon).", "r²SCAN relaxation, 127 runs (183 atoms): 169 to 1,057 s each on 16 vCPUs (AMD EPYC, Intel Xeon).", "HSE06 single point, 3 runs (183 atoms): 567 to 1,254 s each on 16 vCPUs (AMD EPYC, Intel Xeon)."]}